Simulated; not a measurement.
{"material": "amorphous SiO₂/largely crystalline HfO₂ with an oxide layer of 50% Ga and 50% V", "family": "dipole layers between amorphous silica and largely crystalline hafnia", "design": {"dopant": "V", "codopant": "Ga", "share": 50}, "added_cations_1e14_per_cm2": {"Ga": 3.63, "V": 3.63}, "method": "Learned potentials made this structure. NEP89 quenched the two films, and PET-MAD relaxed them, and then, with every mass set to 25 u, melted the middle of the stack at 5000 K, held it at 3200 K for 4.5 ps, cooled it to 1400 K in 9 ps and then to 100 K, and relaxed it. r²SCAN at 500 eV (PAW, Γ point, dipole correction) then relaxed it for up to 12 steps, towards 0.12 eV/Å. Atoms tagged 0 stayed where the potentials put them, and those tagged 2 moved as one body. The undoped stacks' and crystalline oxides' values were calculated beforehand in the DFT code, with the same PAW files. A threshold shift is the vacuum step of a blank, which is the same stack with a layer of HfO₂, less this stack's.", "check_against_measurements": "This method missed its check: for six elements, differences between mean shifts were 0.32 V off, where 0.25 was allowed and predicting no change gives 0.44. That supports a large change's direction, and not its size. The other quantities are unchecked. No measured shift was compared for Ga. No measured shift was compared for V.", "limits": "There is no silicon channel, gate metal or fixed charge, and the layer was put at the interface by hand. The potentials have no explicit long-range electrostatics. PET-MAD's energies favour large dipoles more than r²SCAN's do, so it probably exaggerates differences between layers. The slab's free faces can set its gap. The melt's height is fixed by an assumed volume for each oxide, which the added thickness mostly repeats.", "note": "This is one small glass. Its step scatters from glass to glass by 0.6 to 1.2 V, depending on the layer, so only the mean of many is a prediction. A state's shares are as the DFT code divides it among the atoms, and another division would give other shares.", "zero_of_the_shifts": "The blank only adds HfO₂ to HfO₂, which should shift nothing, yet its vacuum step lies 0.26 ± 0.05 V from that of the stack with no layer, for an unknown cause. So the zero of these shifts is unsure by about that much, and those from the blank were mostly more negative than the measured ones. This layer's mean shift is negative from the blank and positive from the stack with no layer, so the calculation doesn't show which way it moves a threshold.", "threshold_shift_of_all_cells_V": {"mean": -0.063, "standard_error": 0.073, "cells": 124, "mean_from_the_stack_with_no_layer": 0.216}, "r2SCAN": {"vacuum_step_hafnia_less_silica_eV": -3.134, "slab_gap_eV": 2.063, "highest_filled_state_shares": {"O": 0.95, "Si": 0.01, "Hf": 0.02, "Ga": 0.02, "V": 0.01}, "lowest_empty_state_shares": {"O": 0.27, "Si": 0.0, "Hf": 0.03, "Ga": 0.01, "V": 0.69}, "threshold_shift_V": 1.135, "largest_force_left_eV_per_angstrom": 0.168, "dopants": {"Ga": {"effective_coordination_number": 3.5, "oxygen_bond_angstrom": 1.82, "share_of_its_oxygens_on_Si": 0.29, "share_of_its_oxygens_on_Hf": 0.36}, "V": {"effective_coordination_number": 3.8, "oxygen_bond_angstrom": 1.709, "share_of_its_oxygens_on_Si": 0.0, "share_of_its_oxygens_on_Hf": 0.69}}, "Si_O_Si_bridges": 46, "oxygens_on_one_Si": 4, "O_O_bonds": 0}, "HSE06_on_that_structure": {"vacuum_step_hafnia_less_silica_eV": -3.284, "slab_gap_eV": 3.255}, "structure_from_the_learned_potentials": {"cell_angstrom": [10.5, 10.5, 29.0], "elements": "O O O O Si O O Si O O O Si O O Si O O Si O O O O O O O O O O Si O Si O Si O O Si O Si O O O O Si O Si O O Si O O Si Si Si O O Si O O O O O Si Si O Si Si O Si Si Si O O O O O O O O O O O Hf Hf O Hf Hf O O O O O O O O O O O O O Hf O Hf O Hf O O O Hf O O O O Hf O O O O O Hf O Hf O Hf Hf Hf Hf Hf Hf Hf Hf O O O Hf Hf O O Hf O O O Hf O Hf O O O O O O O O Ga Ga O O Ga V V O O V O O O O V Ga", "tags": "101111010100111100110011010010011000100010010101010101110000000101001001112111112221212111222121222222121211122211112212112111112122122222221112111111111111111111111111", "positions_angstrom": [[1.344, 2.077, 9.609], [8.316, 8.392, 5.252], [4.962, 3.887, 11.356], [1.715, 0.067, 12.005], [1.628, 3.086, 10.87], [0.068, 6.325, 12.326], [6.318, 6.711, 5.074], [3.102, 0.866, 11.807], [1.421, 1.264, 5.328], [6.326, 0.667, 10.164], [6.534, 1.057, 5.753], [5.37, 5.598, 5.766], [4.831, 8.911, 10.117], [4.449, 5.006, 9.186], [8.537, 8.84, 11.303], [0.238, 3.242, 11.673], [9.181, 1.003, 5.394], [1.27, 0.757, 8.625], [7.706, 10.006, 12.056], [8.52, 1.839, 11.228], [0.269, 9.429, 5.528], [5.67, 9.144, 5.56], [8.186, 7.356, 11.86], [3.207, 7.391, 8.9], [2.613, 5.385, 7.369], [8.516, 4.579, 11.801], [7.86, 4.992, 7.93], [8.038, 2.604, 7.11], [3.966, 4.93, 10.718], [3.978, 0.631, 5.529], [2.709, 4.539, 5.984], [9.386, 6.124, 9.92], [3.644, 7.812, 10.408], [3.137, 3.019, 6.282], [5.168, 0.045, 7.826], [8.206, 8.943, 8.153], [1.091, 9.923, 9.486], [0.126, 0.5, 5.911], [1.202, 4.577, 5.392], [2.591, 0.856, 7.698], [2.689, 2.416, 11.907], [9.595, 8.329, 7.574], [6.825, 8.054, 5.835], [4.101, 6.492, 11.238], [2.78, 1.459, 6.197], [3.754, 0.645, 10.311], [8.992, 4.563, 5.59], [9.166, 6.075, 11.551], [10.44, 6.802, 5.6], [0.233, 3.461, 16.747], [10.389, 5.257, 6.073], [1.132, 9.416, 11.026], [3.793, 6.082, 8.209], [10.145, 9.048, 11.489], [9.337, 3.537, 9.517], [7.18, 0.976, 11.538], [3.939, 5.173, 5.097], [8.042, 10.459, 7.587], [7.034, 8.044, 7.464], [0.086, 0.824, 7.524], [4.993, 6.322, 7.166], [9.786, 8.22, 5.959], [7.77, 4.099, 6.58], [8.161, 8.927, 9.734], [9.235, 4.966, 8.799], [5.027, 10.44, 9.51], [6.305, 4.276, 5.922], [5.329, 0.082, 6.203], [9.22, 3.271, 11.107], [7.97, 1.132, 6.475], [10.423, 5.112, 7.707], [2.286, 8.294, 11.136], [8.136, 4.346, 16.63], [9.965, 3.568, 20.255], [5.779, 7.03, 23.872], [9.909, 7.143, 20.306], [4.648, 3.476, 20.288], [7.644, 8.667, 18.681], [4.597, 0.007, 20.125], [9.857, 10.088, 16.863], [8.542, 1.779, 22.11], [1.822, 8.776, 23.498], [4.408, 0.027, 22.399], [4.686, 1.828, 18.291], [9.656, 3.529, 22.399], [5.83, 5.164, 19.734], [5.82, 5.274, 21.916], [9.633, 1.834, 18.482], [1.152, 5.443, 15.128], [8.849, 5.77, 14.3], [8.221, 7.025, 23.924], [2.97, 0.027, 23.923], [3.293, 5.277, 22.111], [4.423, 4.02, 14.095], [0.529, 7.029, 23.87], [2.099, 1.801, 18.244], [5.779, 3.526, 23.874], [0.572, 8.775, 21.913], [2.97, 3.526, 23.926], [1.821, 5.276, 23.498], [8.221, 0.026, 23.922], [7.074, 8.776, 23.5], [1.966, 3.489, 20.107], [1.822, 1.774, 23.498], [2.981, 3.579, 16.392], [0.57, 5.277, 21.912], [9.948, 10.419, 20.162], [1.038, 8.538, 19.96], [7.179, 3.367, 19.583], [3.293, 1.778, 22.11], [8.544, 8.776, 22.109], [8.541, 5.278, 22.108], [8.884, 7.053, 18.504], [7.535, 5.762, 19.011], [6.286, 5.992, 15.41], [10.026, 5.353, 18.392], [8.22, 3.528, 23.926], [5.82, 1.769, 21.916], [4.647, 4.859, 15.817], [0.569, 1.768, 21.914], [8.83, 3.717, 18.421], [0.278, 8.037, 18.062], [7.072, 1.775, 23.5], [5.84, 8.888, 19.706], [3.322, 3.466, 18.564], [0.93, 5.265, 19.86], [3.387, 0.184, 18.196], [0.733, 1.755, 19.764], [4.407, 3.528, 22.402], [6.035, 1.752, 19.813], [2.97, 7.026, 23.924], [5.821, 8.774, 21.916], [2.079, 6.937, 20.101], [9.658, 0.028, 22.397], [7.073, 5.276, 23.5], [3.293, 8.777, 22.109], [0.53, 3.529, 23.868], [4.408, 7.029, 22.4], [5.78, 0.028, 23.872], [0.529, 0.027, 23.87], [4.856, 4.781, 18.042], [8.603, 0.059, 18.604], [7.176, 0.12, 20.106], [9.658, 7.027, 22.397], [2.367, 4.504, 10.604], [3.541, 6.445, 16.196], [6.426, 1.809, 12.668], [5.13, 7.049, 20.18], [4.111, 0.774, 13.064], [4.144, 0.704, 16.236], [7.088, 1.217, 17.826], [4.639, 8.955, 17.992], [0.064, 6.471, 14.108], [5.049, 2.937, 12.855], [1.96, 10.269, 19.618], [4.478, 8.71, 14.783], [4.701, 10.43, 14.557], [1.469, 4.472, 16.486], [7.931, 5.777, 15.702], [6.383, 0.622, 15.172], [2.022, 5.062, 18.116], [5.834, 1.48, 16.509], [8.566, 7.139, 16.534], [5.852, 3.062, 16.121], [2.238, 9.375, 16.817], [0.348, 8.093, 15.102], [0.547, 8.929, 16.553], [3.93, 8.159, 16.381]]}, "structure_after_r2SCAN": {"cell_angstrom": [10.5, 10.5, 29.0], "elements": "O O O O Si O O Si O O O Si O O Si O O Si O O O O O O O O O O Si O Si O Si O O Si O Si O O O O Si O Si O O Si O O Si Si Si O O Si O O O O O Si Si O Si Si O Si Si Si O O O O O O O O O O O Hf Hf O Hf Hf O O O O O O O O O O O O O Hf O Hf O Hf O O O Hf O O O O Hf O O O O O Hf O Hf O Hf Hf Hf Hf Hf Hf Hf Hf O O O Hf Hf O O Hf O O O Hf O Hf O O O O O O O O Ga Ga O O Ga V V O O V O O O O V Ga", "tags": "101111010100111100110011010010011000100010010101010101110000000101001001112111112221212111222121222222121211122211112212112111112122122222221112111111111111111111111111", "positions_angstrom": [[1.422, 2.026, 9.669], [8.316, 8.392, 5.252], [5.067, 4.143, 11.57], [1.516, 0.133, 11.875], [1.714, 2.935, 10.993], [-0.069, 6.143, 12.504], [6.318, 6.711, 5.074], [3.074, 0.56, 11.808], [1.421, 1.264, 5.328], [6.333, 0.615, 10.104], [6.534, 1.057, 5.753], [5.37, 5.598, 5.766], [4.897, 8.832, 10.062], [4.385, 5.015, 9.248], [8.485, 8.772, 11.296], [0.266, 3.068, 11.726], [9.181, 1.003, 5.394], [1.27, 0.757, 8.625], [7.675, 9.954, 12.049], [8.396, 1.848, 11.31], [0.269, 9.429, 5.528], [5.67, 9.144, 5.56], [8.138, 7.288, 11.873], [3.178, 7.387, 8.89], [2.613, 5.385, 7.369], [8.509, 4.507, 11.778], [7.86, 4.992, 7.93], [8.038, 2.604, 7.11], [3.974, 4.989, 10.805], [3.978, 0.631, 5.529], [2.709, 4.539, 5.984], [9.403, 6.105, 9.948], [3.633, 7.839, 10.377], [3.137, 3.019, 6.282], [5.168, 0.045, 7.826], [8.206, 8.943, 8.153], [1.012, 9.89, 9.419], [0.126, 0.5, 5.911], [1.202, 4.577, 5.392], [2.591, 0.856, 7.698], [2.897, 2.195, 11.966], [9.595, 8.329, 7.574], [6.825, 8.054, 5.835], [4.025, 6.554, 11.271], [2.78, 1.459, 6.197], [3.734, 0.481, 10.304], [8.992, 4.563, 5.59], [9.117, 6.012, 11.56], [10.44, 6.802, 5.6], [0.088, 2.58, 16.684], [10.389, 5.257, 6.073], [1.042, 9.394, 10.954], [3.793, 6.082, 8.209], [10.103, 8.914, 11.448], [9.381, 3.53, 9.541], [7.088, 0.903, 11.529], [3.939, 5.173, 5.097], [8.042, 10.459, 7.587], [7.034, 8.044, 7.464], [0.086, 0.824, 7.524], [4.993, 6.322, 7.166], [9.786, 8.22, 5.959], [7.77, 4.099, 6.58], [8.122, 8.882, 9.733], [9.235, 4.966, 8.799], [5.039, 10.369, 9.477], [6.305, 4.276, 5.922], [5.329, 0.082, 6.203], [9.237, 3.199, 11.118], [7.97, 1.132, 6.475], [10.423, 5.112, 7.707], [2.304, 8.398, 11.106], [7.932, 3.284, 16.768], [9.67, 2.611, 20.434], [5.497, 6.072, 24.035], [9.616, 6.18, 20.46], [4.345, 2.528, 20.456], [7.375, 7.705, 18.841], [4.299, -0.936, 20.305], [9.552, 9.165, 17.073], [8.26, 0.82, 22.273], [1.54, 7.817, 23.661], [4.126, -0.932, 22.562], [4.371, 0.9, 18.444], [9.373, 2.57, 22.562], [5.553, 4.21, 19.905], [5.538, 4.315, 22.079], [9.336, 0.921, 18.623], [1.083, 4.664, 15.204], [8.832, 4.687, 14.443], [7.939, 6.066, 24.087], [2.687, -0.932, 24.086], [3.01, 4.318, 22.274], [4.095, 3.405, 14.223], [0.246, 6.07, 24.033], [1.787, 0.88, 18.383], [5.497, 2.568, 24.037], [0.289, 7.816, 22.076], [2.687, 2.568, 24.089], [1.539, 4.318, 23.661], [7.938, -0.933, 24.085], [6.792, 7.817, 23.662], [1.675, 2.551, 20.257], [1.54, 0.816, 23.661], [2.806, 2.701, 16.542], [0.288, 4.318, 22.075], [9.65, 9.485, 20.315], [0.738, 7.596, 20.114], [6.866, 2.397, 19.799], [3.01, 0.819, 22.273], [8.262, 7.817, 22.272], [8.259, 4.319, 22.271], [8.601, 6.089, 18.644], [7.27, 4.758, 19.143], [6.192, 4.955, 15.445], [9.74, 4.365, 18.552], [7.938, 2.569, 24.089], [5.538, 0.81, 22.079], [4.456, 4.022, 15.981], [0.287, 0.809, 22.077], [8.483, 2.786, 18.636], [0.008, 7.07, 18.217], [6.79, 0.816, 23.663], [5.556, 7.953, 19.84], [3.033, 2.547, 18.696], [0.647, 4.32, 20.005], [3.083, -0.728, 18.346], [0.436, 0.817, 19.908], [4.124, 2.569, 22.565], [5.704, 0.791, 19.969], [2.687, 6.067, 24.087], [5.538, 7.816, 22.079], [1.782, 6.003, 20.274], [9.376, -0.931, 22.56], [6.79, 4.318, 23.663], [3.01, 7.818, 22.272], [0.247, 2.57, 24.031], [4.125, 6.07, 22.562], [5.497, -0.931, 24.035], [0.246, -0.932, 24.033], [4.591, 3.851, 18.236], [8.293, -0.858, 18.748], [6.877, -0.822, 20.258], [9.376, 6.068, 22.56], [2.432, 4.377, 10.83], [3.438, 5.63, 16.448], [6.089, 1.578, 12.579], [4.881, 6.109, 20.336], [3.898, -0.048, 13.022], [3.869, -0.181, 16.341], [6.751, 0.236, 17.942], [4.401, 8.101, 18.125], [-0.08, 5.627, 14.202], [4.807, 2.828, 12.72], [1.667, 9.332, 19.773], [4.176, 7.939, 14.857], [4.381, 9.66, 14.549], [1.298, 3.612, 16.548], [7.82, 4.698, 15.789], [6.083, -0.195, 15.2], [1.733, 4.138, 18.252], [5.536, 0.567, 16.593], [8.361, 6.063, 16.674], [5.547, 2.173, 16.287], [1.965, 8.486, 16.982], [0.054, 7.21, 15.331], [0.269, 8.036, 16.751], [3.695, 7.367, 16.46]]}, "run_times": ["melt and quench of 2 cells with the learned potential PET-MAD, 64 runs (168 atoms): 2,579 to 6,578 s each on 4 vCPUs (AMD EPYC, Intel Xeon).", "r²SCAN relaxation, 128 runs (168 atoms): 126 to 1,663 s each on 16 vCPUs (AMD EPYC, Intel Xeon).", "HSE06 single point, 4 runs (168 atoms): 616 to 1,709 s each on 16 vCPUs (AMD EPYC, Intel Xeon)."]}